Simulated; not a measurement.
{"formula": "Ca2Zn4AlSi3", "space_group": "P-4m2", "property": "plasma frequency and Fermi velocity", "method": {"name": "r²SCAN", "program": "The DFT code and BoltzTraP2 26.3.1", "known_error": "In our tests on 28 metals, its plasma frequencies missed the measured ones by 13% in the median and were mostly too high, most of all in the magnets Fe and FeSn, at 1.7 and 2.6 times the measured."}, "notes": ["BoltzTraP2 interpolated the bands from 735 irreducible k-points. The sums over the Fermi surface are at 300 K, without spin–orbit coupling. The plasma frequency is Drude's, unscreened. All electrons are taken to have one mean free path λ, which isn't calculated. Correlations that make electrons heavier are left out."], "values": {"plasma_frequency_eV": 4.12, "rms_fermi_velocity_1e5_m_per_s": 7.76, "resistivity_times_mean_free_path_1e-16_ohm_m2": 26.1, "lowest_plasma_frequency_eV": 1.64, "highest_plasma_frequency_eV": 4.91, "resistivity_times_mean_free_path_along_best_axis_1e-16_ohm_m2": 19.0, "resistivity_times_mean_free_path_along_worst_axis_1e-16_ohm_m2": 103}, "structure": {"cell": {"a": 4.106, "c": 10.67}, "sites": [["Ca", "2g", 0, 0.5, 0.2426], ["Zn", "1a", 0, 0, 0], ["Zn", "1b", 0.5, 0.5, 0], ["Zn", "2g", 0, 0.5, 0.6414], ["Al", "1c", 0.5, 0.5, 0.5], ["Si", "1d", 0, 0, 0.5], ["Si", "2g", 0, 0.5, 0.8647]], "relaxed_in": "r²SCAN", "starting_structure": "a calculated one from the Alexandria database"}, "ground_state": {"method": "r²SCAN", "program": "dft", "energy_above_hull_meV_per_atom": 21, "magnetic_order": "none"}, "notes_on_the_results": {"notes": ["The plasma frequency is 4.91 eV in the ab plane and 1.64 along c, with a root mean square of 4.12. On their own k-mesh, these sums have 0.19 states per eV and atom at the Fermi level.", "The resistivity times λ is 19.0 × 10⁻¹⁶ Ω m² in the ab plane and 103 along c, with a harmonic mean of 26.1."]}, "run_times": {"this_property": ["r²SCAN single point with band energies (10 atoms, 256 k-points, bands at 50 k-points): 21 s on 4 vCPUs (AMD EPYC).", "r²SCAN single point with band energies, 6 runs (10 atoms, 256 k-points): from 10 s (bands at 126 k-points) to 22 s (bands at 735 k-points) on 16 vCPUs, summing to 90 s.", "BoltzTraP2, band interpolation and Boltzmann transport, 4 runs (10 atoms, 5 bands): from 5 s (50 irreducible k-points) to 10 s (735 irreducible k-points) on 4 vCPUs (AMD EPYC), summing to 26 s.", "Together these used 27 vCPU-minutes."]}}